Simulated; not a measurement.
{"step": "Ir(EtCp)(cod)* → Ir(cod)* + (EtCp)*", "abbreviations": {"EtCp": "ethylcyclopentadienyl, C7H9", "cod": "1,5-cyclooctadiene, C8H12"}, "face": "Ir(211)", "about": "Part of a network of reactions for the thermal atomic layer deposition of Ir on itself. The slab was cut from the crystal at rev-vdW-DF2's lattice (a = 3.859 Å), and is 8.5 Å thick, with its lowest 50% of atoms held. It has (111) terraces three atoms wide, between (100) steps. In rev-vdW-DF2's tests of this slab with Cl, CO and an adatom, a finer k-mesh than the energies' moved an energy of adsorption by up to 0.008 eV (0.4%), a wider cell (where the site was the same) by 0.009 eV (0.5%), and more held layers by 0.02 eV (1.2%), where the percentages are of those energies' mean size.", "method": "Plane-wave PAW DFT in our DFT code. rev-vdW-DF2 made the structures and vibrations, from starts that learned potentials proposed, and r²SCAN+rVV10, optB88-vdW and RPBE are single points on those structures. optB88-vdW is close kin to rev-vdW-DF2, so their agreement shows little, and RPBE has no dispersion, so it binds large fragments too weakly. A star marks what is adsorbed. Each fragment is alone in its cell on a clean face, where a film that grows is crowded and rough. Energies are electronic, with no zero-point energy unless they say so. The slab is Ir120, with its lowest 60 atoms held, in a cell of 1.82 nm² by 30 Å, with a dipole correction. Its k-mesh is 2×2 shifted for structures and 2×2 shifted for energies, which are extrapolated from a Gaussian smearing of 0.2 eV. Each energy had a search for lower electronic states. rev-vdW-DF2's also tested for a magnet, and the other methods have spin only where it found one. Wavenumbers are with the slab held still, so by the reduced mass the stretch of a bond to one of its atoms is too low, by up to about half where that atom is much the lighter. Reactants and products are each at their lowest found, and apart, from runs that aren't among those timed here. For a metal complex that any cycle doses, a whole silane, H2, O2, O3 and N2O, that is only among the forms in which it lands from the gas. Free molecules and solids were relaxed in rev-vdW-DF2 too, in cells and meshes of their own, and each method has one cutoff for them and the slab. Atoms count as bonded within 1.22 times the sum of their covalent radii plus 0.1 Å, and hollows of different stacking aren't told apart.", "search": "The learned potential PET-MAD began 32 scans, and refined the lowest, which it also tried at 24 other places. Another learned potential climbed from 32 copies of the lowest tops. A second search began from a low pose of Ir(EtCp)(cod)* that DFT had relaxed. DFT tried 4 of the lowest paths, and a lower one may exist. Moves between sites and conformers are taken to be faster than the step. One calculator jumped between all these structures, which is the likely cause of any warning on its trajectory's energy.", "known_errors": ["Against 15 barriers of small molecules on Ru, Rh, Ir and NiAl, derived from measurements (three are those of functionals that match molecular beams, one of them RPBE), the mean absolute error was 0.41 eV (46% of the mean size) in rev-vdW-DF2, 0.50 (55%) in r²SCAN+rVV10, 0.35 (39%) in optB88-vdW and 0.16 (18%) in RPBE. On average rev-vdW-DF2 put the 7 from the gas 0.56 eV (77%) too low, the 5 splittings on the surface 0.29 eV (31%) too low and the 3 recombinations 0.28 eV (22%) too high. In rev-vdW-DF2, 29 differences between them of over 0.2 eV (0.87 on average) were 58% off, and 86% had the right sign. So rev-vdW-DF2 missed our pass mark (0.2 eV and 25%, with differences under 50% off and 85% right in sign). RPBE met it. Trends between faces are barely tested. No measured case had a halogen, a precursor or a large ligand, or was on Mo or a silicide.", "In all 26 whole reactions that were checked against tabulated enthalpies (of metal halides, carbonyls and RuO₄), all four methods put the way from the gaseous precursor to the film too far uphill, by a mean 1.6 to 1.9 eV a molecule (47% to 57% of the mean size). Their spread doesn't show this error, and how it's shared among the steps is unknown.", "A random 162 steps were searched again on PET-MAD alone, about three times as hard and from another seed. In rev-vdW-DF2 its top was over 0.1 eV lower (about 14% of a typical barrier) in 24, and that much higher in 11. Only 10 of the lower ones were converged saddles that lead to the products, and those were at most 0.5 eV lower.", "As a test of the program alone, VASP made r²SCAN+rVV10 single points on the same structures for 1099 steps of smaller fragments without spin. Its barriers differed from our DFT code's by a mean 0.004 eV (0.6% of their mean size), and by at most 0.03."], "outcome": "The top is a saddle that was converged on DFT's forces, with a negative curvature along its mode. DFT relaxations from its two sides gave the structures before and after it. Those could stop at 0.05 eV/Å, so either may be a shelf and no true minimum.", "top_above_the_reactants_eV": {"r²SCAN+rVV10": 0.57, "optB88-vdW": 0.53, "RPBE": 0.15}, "top_above_the_free_molecule_eV": {"rev-vdW-DF2": -3.81, "r²SCAN+rVV10": -4.58, "optB88-vdW": -3.63, "RPBE": -0.46, "range": "4.12 eV, 132% of their mean size (0.95 eV without RPBE)", "signs": "agree"}, "reaction_energy_eV": {"rev-vdW-DF2": -1.68, "r²SCAN+rVV10": -1.7, "optB88-vdW": -1.76, "RPBE": -2.57, "range": "0.89 eV, 46% of their mean size (0.08 eV without RPBE)", "signs": "agree"}, "rates": {"about": "By transition-state theory, at kT/h over the highest in free energy of the top and the two sides, with no tunnelling, diffusion or count of equivalent paths. Where two fragments meet, a constant is per site, and is to be multiplied by both coverages. The adsorbate's atoms vibrate harmonically on a rigid slab, with imaginary modes and those under 50 cm⁻¹ raised to that, which understates the entropy of what is loosely bound.", "°C": [200, 300, 400], "forward": {"rev-vdW-DF2_zero_point_change_to_the_top_eV": -0.03, "rev-vdW-DF2_prefactor_over_the_top_at_300_°C_per_s": "3.2e+13", "log10_rate_constant_per_s": {"rev-vdW-DF2": [8.0, 9.0, 9.7], "r²SCAN+rVV10": [7.7, 8.8, 9.5], "optB88-vdW": [8.2, 9.2, 9.9], "RPBE": [12.1, 12.4, 12.7], "range": [4.4, 3.6, 3.2], "range_without_RPBE": [0.5, 0.4, 0.4]}}, "backward": {"rev-vdW-DF2_zero_point_change_to_the_top_eV": -0.09, "rev-vdW-DF2_prefactor_over_the_top_at_300_°C_per_s": "4.7e+11", "log10_rate_constant_per_s": {"rev-vdW-DF2": [-11.0, -7.1, -4.3], "r²SCAN+rVV10": [-11.5, -7.5, -4.6], "optB88-vdW": [-11.7, -7.6, -4.8], "RPBE": [-16.4, -11.5, -8.0], "range": [5.4, 4.4, 3.7], "range_without_RPBE": [0.7, 0.5, 0.5]}}, "from_the_gas": {"about": "Of an ideal gas that is trapped at every collision, and then either leaves or takes this step, on 15 sites a nm².", "collisions_per_site_and_s_at_10_Pa": [4100.0, 3700.0, 3400.0], "log10_chance_per_collision": {"rev-vdW-DF2": [0.0, 0.0, 0.0], "r²SCAN+rVV10": [0.0, 0.0, 0.0], "optB88-vdW": [0.0, 0.0, 0.0], "RPBE": [-1.2, -2.2, -2.8], "range": [1.2, 2.2, 2.8], "range_without_RPBE": [0.0, 0.0, 0.0]}}}, "in_rev-vdW-DF2": {"apart": {"Ir(EtCp)(cod)*": "Ir to 5 Ir; C to 1 Ir (×5)", "Ir(cod)*": "Ir to 5 Ir", "(EtCp)*": "C to 1 Ir (×5)"}, "along_the_path": {"before": {"eV_against_the_top_on_the_structures_mesh": -0.34, "parting_Ir1–C16_Å": 2.36, "bonded": "Ir to 5 Ir; C to 1 Ir (×6)"}, "top": {"eV_against_the_top_on_the_structures_mesh": 0.0, "parting_Ir1–C16_Å": 2.62, "bonded": "Ir to 5 Ir; C to 1 Ir (×5); H to 1 Ir"}, "after": {"eV_against_the_top_on_the_structures_mesh": -1.69, "parting_Ir1–C16_Å": 4.06, "bonded": "Ir to 5 Ir; C to 1 Ir (×6); H to 1 Ir"}}, "at_the_top": {"bonds_to_the_slab_Å": {"Ir1–Ir(s)": [2.73, 2.77, 2.83, 2.86, 2.98], "C9–Ir(s)": [2.12], "C10–Ir(s)": [2.25], "C12–Ir(s)": [2.12], "C14–Ir(s)": [2.13], "C20–Ir(s)": [2.27], "H21–Ir(s)": [1.9]}, "own_bonds_Å": {"C2–C6": 1.53, "C6–C9": 1.51, "C9–C10": 1.47, "C10–C12": 1.47, "C12–C14": 1.52, "C9–C16": 1.51, "C14–C16": 1.49, "Ir1–C18": 2.17, "Ir1–C20": 2.3, "C18–C20": 1.44, "C20–H21": 1.17, "C20–C22": 1.52, "C22–C25": 1.55, "Ir1–C28": 2.22, "C25–C28": 1.53, "Ir1–C30": 2.21, "C28–C30": 1.42, "C30–C32": 1.52, "C18–C35": 1.53, "C32–C35": 1.55}, "bader_charge_e": -0.03, "bader_charges_e": {"Ir1": 0.28, "C2": 0.03, "C6": 0.04, "C9": -0.08, "C10": -0.12, "C12": -0.1, "C14": -0.09, "C16": -0.08, "C18": -0.07, "C20": -0.17, "C22": 0.04, "C25": 0.03, "C28": -0.09, "C30": -0.08, "C32": 0.04, "C35": 0.04}, "work_function_eV": {"clean": 5.53, "with_it": 4.21}, "d_band_centre_of_the_bonded_atoms_when_clean_eV": -2.08, "largest_move_of_a_slab_atom_Å": 0.09, "wavenumbers_cm-1": "92i 53 62 89 94 99 106 115 140 155 158 192 220 227 254 261 269 294 316 337 353 361 411 424 462 471 492 517 557 578 597 652 691 711 731 747 764 790 801 820 834 836 845 849 868 897 903 913 939 952 964 972 976 984 1014 1020 1026 1037 1048 1077 1111 1131 1148 1161 1166 1182 1185 1193 1210 1211 1224 1257 1263 1267 1279 1291 1307 1310 1322 1338 1362 1379 1396 1415 1424 1433 1441 1443 1447 1458 2185 2472 2886 2914 2918 2923 2931 2936 2946 2966 2977 2996 3000 3002 3003 3014 3022 3026 3039 3100 3107", "structure_Å": "Ir1 0.00 0.00 1.09; C2 5.52 0.93 3.06; H3 5.57 1.70 3.85; H4 6.03 0.03 3.45; H5 6.09 1.28 2.19; C6 4.08 0.60 2.70; H7 4.07 -0.34 2.06; H8 3.53 0.28 3.60; C9 3.30 1.69 1.98; C10 3.74 3.09 2.02; H11 4.66 3.41 2.52; C12 2.60 3.99 1.81; H13 2.42 4.81 2.52; C14 1.43 3.08 1.46; H15 0.43 3.45 1.73; C16 1.79 1.71 1.93; H17 1.37 1.45 2.90; C18 -0.90 0.98 2.80; H19 -0.92 2.06 2.60; C20 -1.99 0.24 2.22; H21 -2.88 0.94 1.93; C22 -2.47 -1.05 2.87; H23 -3.27 -1.47 2.24; H24 -2.95 -0.80 3.83; C25 -1.36 -2.10 3.08; H26 -1.76 -3.09 2.82; H27 -1.08 -2.14 4.15; C28 -0.08 -1.88 2.26; H29 0.20 -2.71 1.61; C30 0.97 -1.07 2.76; H31 1.98 -1.34 2.44; C32 0.84 -0.40 4.11; H33 1.77 0.12 4.36; H34 0.72 -1.18 4.88; C35 -0.35 0.59 4.17; H36 -1.17 0.16 4.77; H37 -0.04 1.50 4.70; Ir(s) -0.27 1.24 -1.33; Ir(s) 0.28 -1.45 -1.36; Ir(s) 2.14 0.30 -0.65; Ir(s) -1.98 -1.92 -0.02; Ir(s) -2.53 0.77 0.08; Ir(s) 4.05 2.06 0.04; Ir(s) 3.44 4.81 0.05; Ir(s) 1.60 3.04 -0.66"}}, "notes": ["Whatever has over nine atoms other than H is in a wider cell than the rest. Each energy is taken against its own cell's clean slab."], "doubts": ["Some of these results are doubtful; see the notes after them."], "notes_on_the_results": {"doubts": ["Ir(EtCp)(cod)* has a ring that lies on the slab, and holds its Ir by only one carbon, so it's well on the way to splitting."]}, "run_times": ["a search for a fragment's poses with the learned potential PET-MAD (157 atoms): 911 s on 16 vCPUs (AMD EPYC).", "a search for a step's saddles with the learned potential PET-MAD, 2 runs (157 atoms): 3,297 to 3,623 s each on 16 vCPUs (AMD EPYC).", "rev-vdW-DF2 search for a saddle and its ends in our DFT code, with the learned potential PET-MAD choosing the steps, 3 runs (157 atoms): 952 to 4,229 s each on 16 vCPUs (AMD EPYC).", "rev-vdW-DF2 relaxation of a slab in our DFT code (120 atoms): 117 s on 16 vCPUs (AMD EPYC).", "rev-vdW-DF2 single point on a slab in our DFT code, with a search for lower electronic states, 3 runs (120 to 157 atoms): 68 to 684 s each on 16 vCPUs (AMD EPYC).", "r²SCAN+rVV10 single point on a slab in our DFT code, with a search for lower electronic states, 2 runs (120 to 157 atoms): 256 to 503 s each on 16 vCPUs (AMD EPYC, Intel Xeon).", "optB88-vdW single point on a slab in our DFT code, with a search for lower electronic states, 2 runs (120 to 157 atoms): 85 to 178 s each on 16 vCPUs (AMD EPYC, Intel Xeon).", "RPBE single point on a slab in our DFT code, with a search for lower electronic states, 2 runs (120 to 157 atoms): 68 to 97 s each on 16 vCPUs (AMD EPYC, Intel Xeon).", "searches for saddles and their ends with a learned potential, and not DFT (157 atoms): 41 s on one shared H100.", "rev-vdW-DF2 force constants of an adsorbate by finite differences in our DFT code, 7 runs (157 atoms): 1,612 to 4,649 s each on 16 vCPUs (AMD EPYC, Intel Xeon)."]}